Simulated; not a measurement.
{"formula": "BaLa2Cr2O7", "space_group": "I4/mmm", "property": "relaxed structure and formation energy", "method": {"name": "r²SCAN+U (U = 1 eV on Cr)", "program": "dft", "known_error": "On oxides and halides with a U in our tests, it missed measured formation enthalpies by 0.03 eV per atom and volumes by 1% on average. Its competing phases and elements may have used any of our builds. Put on one zero, their energies agreed within 0.13 meV per atom in nine of ten, but about one magnetic run in fifty ended in another state."}, "notes": ["A learned potential took the relaxation's first steps, and DFT finished it. No distortion of lower symmetry was looked for, except any that an order of spins or orbitals brings, so the crystal may be unstable against one.", "The hull is built from a list of measured and predicted phases of these elements, in the same method. Most of those were relaxed by a learned potential and then loosely by DFT, which in a few left the potential's cell as it was.", "The energies of the metals with a U, and of O₂, F₂ and Cl₂, each have a shift that is fitted to measured formation enthalpies.", "A label such as O1 counts that element's sites, in the structure's order.", "The formation energy is relative to bcc Ba, double hcp La, Cr's fitted energy and O₂'s fitted energy.", "Our list of phases has no other structure of this formula, so none was compared.", "Its gap is called direct or indirect in the zone of the magnetic cell, which is twice as large as the crystal's primitive cell and folds its bands.", "In our tests on oxides, the gap in r²SCAN with a U missed measured ones by 0.5 eV on average, and was about as often too wide as too narrow.", "r²SCAN+U can choose the wrong magnetic order, or give one to a crystal that really has none."], "structure": {"cell": {"a": 3.937, "c": 20.3}, "sites": [["Ba", "2a", 0, 0, 0], ["La", "4e", 0, 0, 0.1809], ["Cr", "4e", 0, 0, 0.402], ["O", "2b", 0, 0, 0.5], ["O", "4e", 0, 0, 0.298], ["O", "8g", 0, 0.5, 0.1053]], "relaxed_in": "r²SCAN+U (U = 1 eV on Cr)", "before_relaxation": {"source": "a guess, made by putting other elements into another crystal's structure, and relaxing or resizing it with learned potentials", "space_group": "I4/mmm", "cell": {"a": 3.941, "c": 20.251}, "sites": [["Ba", "2a", 0, 0, 0], ["La", "4e", 0, 0, 0.181], ["Cr", "4e", 0, 0, 0.402], ["O", "2b", 0, 0, 0.5], ["O", "4e", 0, 0, 0.298], ["O", "8g", 0, 0.5, 0.1056]]}}, "values": {"formation_energy_eV_per_atom": -3.161, "energy_above_hull_meV_per_atom": 0, "band_gap_eV": 2.43, "gap_is_direct": false, "least_direct_gap_eV": 2.46, "density_g_per_cm3": 6.66, "volume_Å3_per_atom": 13.11, "magnetic_order": "antiferromagnetic", "kind_of_order_is_decided_in_this_method": true, "net_moment_μB_per_formula_unit": 0.0, "dimensions_of_bonding": 3, "is_polar": false, "nearest_neighbours_Å": {"Cr–O": 1.97, "La–O": 2.38, "Ba–O": 2.78}, "neighbours": {"Ba": "12 O (4 at 2.78 and 8 at 2.91 Å) [BaO₁₂ cuboctahedron]", "La": "9 O (1 at 2.38, 4 at 2.50 and 4 at 2.82 Å)", "Cr": "6 O (4 at 1.97, 1 at 1.99 and 1 at 2.11 Å) [CrO₆ octahedron, angles 86 to 94°]", "O1": "2 Cr at 1.99 Å (180° apart) and 4 Ba at 2.78 Å", "O2": "1 Cr at 2.11 Å and 5 La (1 at 2.38 and 4 at 2.82 Å)", "O3": "2 Cr at 1.97 Å (171° apart), 2 La at 2.50 Å and 2 Ba at 2.91 Å"}, "shortest_distances_of_other_pairs_Å": {"La–Cr": 3.25, "Ba–Cr": 3.42, "Ba–La": 3.67, "Ba–Ba": 3.94, "La–La": 3.94, "Cr–Cr": 3.94}, "lowest_mixture_of_other_formulas": [{"formula": "BaLaCrO4", "space_group": "I4mm", "share_of_atoms": 0.583, "formation_energy_eV_per_atom": -3.108, "structure_is_by_analogy": true}, {"formula": "LaCrO3", "space_group": "Pnma", "share_of_atoms": 0.417, "formation_energy_eV_per_atom": -3.199, "structure_is_from": "the Materials Project"}], "energy_above_that_mixture_meV_per_atom": -15}, "notes_on_the_results": {"notes": ["Through its 12 O, Ba shares faces with 4 Ba, 2 La and 8 Cr, and corners with 4 Ba and 8 La. Through its 9 O, La shares faces with 1 Ba, 4 La and 4 Cr, edges with 4 La, and corners with 4 Ba, 4 La and 1 Cr. Through its 6 O, Cr shares faces with 4 Ba and 4 La, and corners with 1 La and 5 Cr (Cr–O–Cr 171 to 180°).", "The relaxed crystal is itself among the listed phases, one built by analogy with a form of BaLa₂Fe₂O₇.", "Occupations of the d shells' natural orbitals, out of 1 for each spin, with U = 1 eV on Cr: Cr, majority 0.98 × 3, 0.30 × 2 and minority 0.24, 0.23, 0.12 × 3."]}, "run_times": {"relaxation_and_ground_state": ["The learned potential PET-OMat, first guess at the structure, which DFT may not use (12 atoms): 9 s on 4 vCPUs (AMD EPYC).", "r²SCAN+U single point, 10 runs: from 7 s (12 atoms, 64 k-points, light settings) to 21 s (12 atoms, 256 k-points, spin-polarised) on 4 vCPUs (AMD EPYC), summing to 2.2 min.", "r²SCAN+U single point, 3 runs (24 atoms, spin-polarised): from 7 s (36 k-points, light settings) to 20 s (189 k-points) on 16 vCPUs (AMD EPYC), summing to 35 s.", "r²SCAN+U relaxation (12 atoms, 64 k-points, spin-polarised, 6 steps): 19 s on 4 vCPUs (AMD EPYC).", "r²SCAN+U relaxation (24 atoms, 32 k-points, spin-polarised, 6 steps): 13 s on 16 vCPUs (AMD EPYC).", "r²SCAN+U single point with band energies, 2 runs (24 atoms, 189 k-points, spin-polarised): 24 s (bands at 9 k-points) and 38 s (bands at 44 k-points) on 16 vCPUs (AMD EPYC).", "Together these used 40 vCPU-minutes."]}}